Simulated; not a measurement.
{"formula": "CaYAg4", "space_group": "Cmmm", "property": "electric field gradients and quadrupole couplings", "method": {"name": "r²SCAN", "program": "dft", "known_error": "In our tests on 74 crystals, 83 quadrupole couplings of various elements lay typically 10% from the measured ones, and within 25% four times in five, though small ones can be far off."}, "notes": ["The gradients are for atoms at rest. Vzz is the tensor's principal value of largest size. A coupling is the size of eQVzz/h, for the isotope's tabulated quadrupole moment Q (Stone, IAEA, INDC(NDS)-0833, 2021). A site's number counts its element's sites in the structure's order."], "caution": "Some of these results are doubtful; see the notes after them.", "values": {"sites": {"Ca": {"Vzz_1e21_V_per_m2": 0.57, "asymmetry": 0.25, "Vzz_axis": "along b (towards a neighbouring Ag)", "isotope": "43Ca", "quadrupole_coupling_size_MHz": 0.56, "highest_NQR_line_MHz": 0.119}, "Y": {"Vzz_1e21_V_per_m2": 0.31, "asymmetry": 0.77}, "Ag1": {"Vzz_1e21_V_per_m2": -1.23, "asymmetry": 0.37}, "Ag2": {"Vzz_1e21_V_per_m2": -1.73, "asymmetry": 0.36}}}, "structure": {"cell": {"a": 5.247, "b": 9.339, "c": 5.249}, "sites": [["Ca", "2a", 0, 0, 0], ["Y", "2c", 0.5, 0, 0.5], ["Ag", "4i", 0, 0.327, 0], ["Ag", "4j", 0, 0.1737, 0.5]], "relaxed_in": "r²SCAN", "starting_structure": "a calculated one from the Alexandria database"}, "ground_state": {"method": "r²SCAN", "program": "dft", "energy_above_hull_meV_per_atom": 41, "magnetic_order": "none"}, "notes_on_the_results": {"notes": ["At Y, Ag1 and Ag2, a coarser mesh of k-points may change the gradient by up to a quarter, or by 0.04 × 10²¹ V/m² where it is small."]}, "run_times": {"this_property": ["r²SCAN single point with electric field gradients, 2 runs (6 atoms): 12 s (1,536 k-points) and 18 s (3,328 k-points) on 16 vCPUs (AMD EPYC)."]}}